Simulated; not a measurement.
{"formula": "ZnS", "space_group": "P6_3mc", "property": "point defect", "of": {"defect": "interstitial Zn"}, "method": {"name": "DD-RSH-CAM supercell at one k-point, with the atoms relaxed from where r²SCAN left them after a search in PBEsol, and corrected for its size, with r²SCAN's changes of energy in a larger supercell of 112 atoms", "program": "VASP 6.6.1, with our DFT code for the band gap and the permittivities, and pydefect 0.10.1 for the correction", "known_error": "This sort of defect wasn't checked systematically, but donors' levels deeper than 0.1 eV were 0.4 eV from measured ones on average, and anion vacancies' 0.2 eV; those tests had no larger supercell and no relaxation in the hybrid."}, "notes": ["Charges from +2 to 0 were calculated, in a supercell of 56 atoms whose images lie 10.1 Å apart. There, at one mean-value k-point, away from Γ, VASP relaxed 17 defect structures with PBEsol, and then, with r²SCAN, the best at each charge that the defect held. A relaxation stops, often at its first step in the second functional, once it is predicted to gain under 4 meV more in the first or 8 meV in the second, and that gain is counted. One that runs out of steps may have up to 50 meV left. The size correction (after Kumagai and Oba) uses a static permittivity of 8.4 to 8.6 by axis.", "VASP then relaxed the perfect cell and three of the defect's structures in DD-RSH-CAM, on the same lattice. The perfect cell's atoms moved by up to 0.01 Å, which gained 0.01 eV, and the defect's structures were given the same moves beforehand. The valence-band top is the perfect cell's highest level, moved by r²SCAN's step from its k-point to the true top, and the gap of 4.1 eV is DD-RSH-CAM's by our DFT code. DD-RSH-CAM's share of exact exchange falls from 100% at short range to 18% at long range, which is the inverse of the crystal's electronic permittivity, and is half way between at 0.4 Å.", "Each charge's spin was chosen in PBEsol, at a k-point that splits degenerate levels, so a higher one may be the true one. Only its likeliest places were calculated, so a lower one may have been missed. Only the nearest neighbours are listed, so longer bonds may be left out.", "The remaining notes are on the crystal's structure and ground state.", "The gap in r²SCAN is typically 20 to 30% too narrow, by our tests."], "caution": "Some of these results are doubtful; see the notes after them.", "structure": {"cell": {"a": 3.809, "c": 12.466}, "sites": [["Zn", "2a", 0, 0, 0], ["Zn", "2b", "1/3", "2/3", 0.2499], ["S", "2a", 0, 0, 0.1871], ["S", "2b", "1/3", "2/3", 0.4375]], "relaxed_in": "r²SCAN", "starting_structure": "a measured one from the Crystallography Open Database"}, "values": {"host_band_gap_eV": 4.12, "stable_charges": [2, 1, 0], "further_charges_may_be_stable": true, "transition_levels": [{"charges": "+2/+1", "above_valence_band_eV": 2.86, "below_conduction_band_eV": 1.27}, {"charges": "+1/0", "above_valence_band_eV": 3.1, "below_conduction_band_eV": 1.03}], "capture_of_a_carrier": {"charge_before": 1, "captures": "hole", "zero_phonon_line_eV": 2.86, "relaxation_energy_eV": 0.79, "mean_phonon_energy_meV": null, "huang_rhys_factor": null, "classical_barrier_to_nonradiative_capture_eV": null, "emission_peak_if_radiative_eV": 2.06, "emission_width_at_300_K_eV": 0.5}}, "ground_state": {"method": "r²SCAN", "program": "our DFT code", "energy_above_hull_meV_per_atom": 0, "magnetic_order": "none"}, "notes_on_the_results": {"notes": ["With r²SCAN, VASP also relaxed the states that are stable or nearly so in a larger supercell, of 112 atoms whose images lie 13.2 Å apart, and corrected them likewise. That changed their energies by −0.01 eV at +2, −0.01 eV at +1 and −0.01 eV at 0. DD-RSH-CAM wasn't run in that cell, and its energies at those charges are given the same changes.", "As the Fermi level rises through the gap, the defect's charge goes from +2 to +1, then 0. (+2/+1) lies 2.86 eV above the valence-band top and 1.27 eV below the conduction-band bottom. (+1/0) lies 3.10 eV above the valence-band top and 1.03 eV below the conduction-band bottom. No negative state was found to be stable in the gap.", "Counting from the valence-band top, the study from r²SCAN's energies, in HSE06's gap of 3.4 eV, has (+2/+1) at 2.26 eV; (+1/0) at 2.39 eV. That puts (+2/+1) 1.15 eV and (+1/0) 1.02 eV below HSE06's conduction-band bottom.", "At a charge of +2, it has 4 S at 2.33 Å. At a charge of +1, with one unpaired electron and 49% of the atoms' spin on one Zn, it has 4 S at 2.47 to 3.02 Å and 6 Zn at 2.67 to 2.97 Å. At a charge of 0, it has 6 Zn at 2.56 to 2.91 Å and 6 S at 2.57 to 3.11 Å.", "The defect's own relaxation in DD-RSH-CAM gained 0.05 eV at +2, 0.04 eV at +1 and 0.04 eV at 0.", "At a charge of +1 the defect can capture a hole from the valence-band top, which frees 2.86 eV. The atoms then rearrange, by 23.2 amu^½ Å in mass-weighted distance, and give 0.79 eV to phonons, so the emission peaks at 2.06 eV. Of that relaxation, 0.16 eV is the correction for the cell's size, mostly for the ions' polarisation beyond it. The motion and its forces are only those within the cell. An atom moves by 1.5 Å or more, so that distance is too long if a like site lies nearer. By the forces that set off that motion, the phonons' mean energy is 27 meV, and so the Huang–Rhys factor is 29. That makes the band 0.34 eV wide at half its height in the cold, and 0.50 eV at 300 K. The two states' parabolas cross 1.3 eV up, which is the classical barrier to capture without light. Any error in DD-RSH-CAM's gap passes into these energies. One pair of parabolas doesn't describe so long a move, so the phonons' energy, the Huang–Rhys factor and the barrier can't be trusted. This hybrid's light wasn't checked against measurement.", "No run was made at a negative charge, since the search stops where PBEsol shows no level of the defect's own for more electrons, so such a state isn't ruled out.", "Another form of this crystal is 1 meV per atom lower, so this one may be unstable to a distortion that this supercell can't hold."]}, "run_times": {"this_property": ["Our DFT code, r²SCAN DFPT permittivity and Born charges with their ground state (8 atoms, 147 k-points, further k-points of its own for the field's response): 12 s on 16 vCPUs (AMD EPYC).", "Our DFT code, RPA@r²SCAN dielectric matrix at one q-point with its ground state (8 atoms, 4 k-points, 653 empty bands, 150 eV screening cutoff): 5 s on 16 vCPUs (AMD EPYC).", "Our DFT code, DD-RSH-CAM single point (8 atoms, 72 k-points): 16 s on 16 vCPUs (AMD EPYC).", "Our DFT code, r²SCAN single point (8 atoms, 72 k-points): 7 s on 4 vCPUs (AMD EPYC).", "Our DFT code, HSE06 single point (8 atoms, 72 k-points): 16 s on 16 vCPUs (AMD EPYC).", "Our DFT code, r²SCAN single point with band energies (8 atoms, 192 k-points, bands at 4 k-points): 6 s on 4 vCPUs (AMD EPYC).", "Our DFT code, r²SCAN DFPT Γ-point phonons, permittivity and Born charges with their ground state (8 atoms, 147 k-points, further k-points of its own for the field's response): 23 s on 16 vCPUs (AMD EPYC).", "pydefect, finite-size charge corrections, 18 runs: 2 to 3 s each on 4 vCPUs (AMD EPYC), summing to 41 s.", "Its runs, timed or not, include those on the perfect crystal, and the semilocal search for the defect's structures."]}}